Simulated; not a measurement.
{"formula": "Li3InH6", "space_group": "P2_1/c", "property": "relaxed structure and formation energy", "method": {"name": "r²SCAN", "program": "dft", "known_error": "On compounds other than oxides and halides in our tests, it missed measured formation enthalpies by 0.06 eV per atom and volumes by 1.6% on average. Its competing phases and elements may have used any of our builds. Put on one zero, their energies agreed within 0.13 meV per atom in nine of ten, but about one magnetic run in fifty ended in another state."}, "notes": ["The hull is built from a list of measured and predicted phases of these elements, in the same method. Most of those were relaxed by a learned potential and then loosely by DFT, which in a few left the potential's cell as it was.", "The formation energy leaves out zero-point energy, which matters with so much hydrogen.", "A label such as Li1 counts that element's sites, in the structure's order.", "The formation energy is relative to bcc Li, tetragonal In and H₂ molecules.", "The gap in r²SCAN is typically 20 to 30% too narrow, by our tests."], "caution": "Some of these results are doubtful; see the notes after them.", "structure": {"cell": {"a": 4.973, "b": 5.133, "c": 9.063, "beta": 124.4}, "sites": [["Li", "2a", 0, 0, 0], ["Li", "4e", 0.2216, 0.0527, 0.7139], ["In", "2d", 0.5, 0, 0.5], ["H", "4e", 0.1265, 0.0934, 0.2641], ["H", "4e", 0.2053, 0.6773, 0.0384], ["H", "4e", 0.4253, 0.1932, 0.1033]], "relaxed_in": "r²SCAN", "before_relaxation": {"source": "a guess, made by putting other elements into a known structure and scaling its cell", "space_group": "P2_1/c", "cell": {"a": 4.889, "b": 5.002, "c": 8.535, "beta": 124.81}, "sites": [["Li", "2a", 0, 0, 0], ["Li", "4e", 0.254, 0.039, 0.748], ["In", "2d", 0.5, 0, 0.5], ["H", "4e", 0.194, 0.041, 0.285], ["H", "4e", 0.278, 0.672, 0.044], ["H", "4e", 0.391, 0.234, 0.056]]}}, "values": {"formation_energy_eV_per_atom": -0.156, "energy_above_hull_meV_per_atom": 125, "cohesive_energy_eV_per_atom": 2.27, "band_gap_eV": 3.18, "gap_is_direct": false, "least_direct_gap_eV": 3.31, "density_g_per_cm3": 2.47, "volume_Å3_per_atom": 9.54, "magnetic_order": "none", "dimensions_of_bonding": 3, "is_polar": false, "nearest_neighbours_Å": {"Li–H": 1.87, "In–H": 1.92}, "neighbours": {"Li1": "6 H (2 at 1.87, 2 at 2.02 and 2 at 2.16 Å) [LiH₆ octahedron, uneven bonds, angles 78 to 102°]", "Li2": "6 H at 1.95 to 2.21 Å", "In": "6 H (2 at 1.92, 2 at 1.94 and 2 at 1.97 Å) [InH₆ octahedron, angles 86 to 94°]", "H1": "1 In at 1.94 Å and 3 Li (1 at 1.99, 1 at 2.00 and 1 at 2.16 Å)", "H2": "3 Li (1 at 1.87, 1 at 1.95 and 1 at 2.16 Å) and 1 In at 1.92 Å", "H3": "1 In at 1.97 Å and 3 Li (1 at 2.02, 1 at 2.03 and 1 at 2.21 Å)"}, "shortest_distances_of_other_pairs_Å": {"Li–Li": 2.8, "Li–In": 2.96}, "lowest_mixture_of_other_formulas": [{"formula": "LiH", "space_group": "Fm-3m", "share_of_atoms": 0.6, "formation_energy_eV_per_atom": -0.468, "structure_is_from": "the Materials Project"}, {"formula": "H2", "share_of_atoms": 0.3}, {"formula": "In", "share_of_atoms": 0.1}], "energy_above_that_mixture_meV_per_atom": 125}, "notes_on_the_results": {"notes": ["DFT reaches this structure both by itself and after a learned potential has taken the relaxation's first steps. No distortion of lower symmetry was looked for, except any that an order of spins or orbitals brings, so the crystal may be unstable against one.", "Through its 6 H, Li1 shares faces with 2 Li, and corners with 6 Li (Li–H–Li 106 to 117°) and 6 In. Through its 6 H, Li2 shares a face with 1 Li, edges with 1 Li and 2 In, and corners with 7 Li (Li–H–Li 106 to 134°) and 2 In. Through its 6 H, In shares edges with 4 Li, and corners with 10 Li.", "Another structure of this formula, one built by analogy with a form of Li₃AlH₆, in space group R-3, lies 2 meV per atom below the crystal, which counts as a tie, and its volume is about 5% larger.", "No moments survive from a start with parallel spins.", "The band gap is indirect, from a point near k = (0.13, 0.1, 0.05) to the zone-boundary point k = (0.5, 0, −1). The least direct gap lies at Γ. Here k is in the reciprocal axes of the conventional cell."]}, "run_times": {"relaxation_and_ground_state": ["The learned potential PET-MAD, first guess at the structure, which DFT may not use (20 atoms): 14 s on 4 vCPUs (AMD EPYC).", "r²SCAN single point, 2 runs (20 atoms, 60 k-points, spin-polarised): 13 to 14 s each on 4 vCPUs (Intel Xeon).", "r²SCAN single point (20 atoms, 192 k-points): 13 s on 16 vCPUs (Intel Xeon).", "r²SCAN relaxation, 2 runs (20 atoms): 6 s (36 k-points, 2 steps) and 11 s (60 k-points, 6 steps) on 16 vCPUs (Intel Xeon).", "r²SCAN relaxation (20 atoms, 36 k-points, 6 steps): 14 s on 4 vCPUs (Intel Xeon).", "r²SCAN single point with band energies, 2 runs (20 atoms, 60 k-points): 6 s (bands at 126 k-points) and 10 s (bands at 74 k-points) on 16 vCPUs (Intel Xeon).", "r²SCAN single point with band energies (20 atoms, 60 k-points, bands at 34 k-points): 11 s on 4 vCPUs (Intel Xeon).", "Together these used 17 vCPU-minutes."]}}